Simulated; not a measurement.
{"formula": "PdSb2", "space_group": "Pnnm", "property": "Mössbauer parameters", "of": {"nucleus": "121Sb"}, "method": {"name": "r²SCAN", "program": "dft", "known_error": "In our tests its isomer shifts missed 16 measured ones by 0.5 mm/s on average, and its quadrupole couplings missed 83 measured ones of various elements, three of them Sb's, by 10% in the median."}, "notes": ["The parameters are for atoms at rest. Velocities are for the γ ray of 37.13 keV. The coupling is eQVzz, for the ground level's tabulated quadrupole moment Q of −543 mb (Stone, IAEA, INDC(NDS)-0833, 2021).", "The isomer shift is against InSb, from the density at the nucleus by a straight line that is fitted to the measured shifts of 16 sites. In our tests that line put InSb itself at +0.47 mm/s, and not at zero. How well it ranks similar crystals hasn't been tested.", "Spin–orbit coupling is left out, which can move the gradients at and beside Sb. In our tests it moved some heavy elements' by next to nothing, and Bi's in Bi₂Se₃ by over half."], "values": {"sites": {"Sb": {"isomer_shift_mm_per_s": -1.12, "quadrupole_coupling_mm_per_s": -3.12, "Vzz_1e21_V_per_m2": 7.12, "asymmetry": 0.03, "Vzz_axis": "towards a neighbouring Sb"}}}, "structure": {"cell": {"a": 5.33, "b": 6.577, "c": 4.095}, "sites": [["Pd", "2a", 0, 0, 0], ["Sb", "4g", 0.2128, 0.3665, 0]], "relaxed_in": "r²SCAN", "starting_structure": "a calculated one from the Alexandria database"}, "ground_state": {"method": "r²SCAN", "program": "dft", "energy_above_hull_meV_per_atom": 0, "magnetic_order": "none"}, "notes_on_the_results": {"notes": ["By Löwdin's projections, Sb's valence shell holds 1.72 s and 3.27 p electrons, of which the p orbital along the axis of Vzz holds 1.00 electrons, and the two across it 1.13 each on average. These counts move charge from anions to cations, so they compare only between sites with like neighbours, and to about 0.03 electron. In our tests an imbalance of under 0.2 electron followed the gradient poorly. In a few test crystals an s electron was worth about −19 mm/s of shift, and a p electron +1."]}, "run_times": {"this_property": ["r²SCAN single point with electric field gradients (6 atoms, 2,772 k-points): 22 s on 16 vCPUs (Intel Xeon).", "r²SCAN single point with electric field gradients (6 atoms, 1,232 k-points): 22 s on 4 vCPUs (AMD EPYC).", "r²SCAN single point (6 atoms, 630 k-points): 24 s on 4 vCPUs (AMD EPYC).", "Together these used 8.9 vCPU-minutes."]}}